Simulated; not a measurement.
{"formula": "C6H12CaCoO12", "space_group": "C2/c", "property": "effective masses", "method": {"name": "r²SCAN+U+rVV10 without spin–orbit coupling or phonons, as the bare bands' conductivity masses, averaged over each edge's carriers at 300 K", "program": "The DFT code and BoltzTraP2 26.3.1"}, "notes": ["A carrier's mass is the harmonic mean over directions.", "The distance to the next band is the least at one k-point, among the states within 0.1 eV of the edge.", "The moments are held in their order, which a real crystal may have lost at 300 K. Another order, even of nearly the same energy, can halve or double a heavy mass.", "Values are capped at 50 mₑ. A heavier mass is only rough, and the interpolation's noise can make it far too light.", "These masses can depend strongly on the U, and with the same U two codes differed by a quarter in one of our tests. Real carriers in such a crystal may hop as small polarons, which are left out.", "Coordinates of k are in the reciprocal axes of the conventional cell.", "The remaining notes are on the crystal's structure and ground state.", "In our tests on oxides, the gap in r²SCAN with a U missed measured ones by 0.5 eV on average, and was about as often too wide as too narrow.", "r²SCAN+U+rVV10 can choose the wrong magnetic order, or give one to a crystal that really has none."], "caution": "Some of these results are doubtful; see the notes after them.", "structure": {"cell": {"a": 13.431, "b": 7.531, "c": 12.992, "beta": 119.92}, "sites": [["Ca", "4e", 0, 0.1222, 0.25], ["Co", "4c", 0.25, 0.25, 0], ["H", "8f", 0.0385, 0.1926, 0.9721], ["H", "8f", 0.1027, 0.2982, 0.092], ["H", "8f", 0.111, 0.3843, 0.623], ["H", "8f", 0.1489, 0.3282, 0.4507], ["H", "8f", 0.1661, 0.1404, 0.5092], ["H", "8f", 0.251, 0.339, 0.7395], ["C", "8f", 0.1255, 0.1712, 0.7376], ["C", "8f", 0.1572, 0.4953, 0.2902], ["C", "8f", 0.161, 0.3523, 0.717], ["O", "8f", 0.0706, 0.0713, 0.6495], ["O", "8f", 0.1087, 0.2203, 0.4515], ["O", "8f", 0.1039, 0.2714, 0.0192], ["O", "8f", 0.1142, 0.352, 0.2367], ["O", "8f", 0.1509, 0.1192, 0.8412], ["O", "8f", 0.2, 0.4868, 0.9016]], "relaxed_in": "r²SCAN+U+rVV10 (U = 2.3 eV on Co)", "starting_structure": "a measured one from the Crystallography Open Database"}, "values": {"electron_mass_mₑ": "over 50", "electron_masses_by_direction_mₑ": {"along b": "over 50", "along a": "over 50", "normal to the ab plane": "over 50"}, "electron_mass_within_layers_mₑ": "over 50", "electron_density_of_states_mass_mₑ": 20, "effective_density_of_conduction_states_at_300_K_per_cm3": 2.3e+21, "conduction_bottom_at": "zone-boundary point k = (0.5, 0.5, −0.5)", "distance_to_the_next_conduction_band_of_its_spin_eV": 0.18, "hole_mass_mₑ": "over 50", "hole_masses_by_direction_mₑ": {"at 5° from [10−1]": "over 50", "at 7° from [101]": "over 50", "along b": "over 50"}, "hole_mass_within_layers_mₑ": "over 50", "hole_density_of_states_mass_mₑ": 21, "effective_density_of_valence_states_at_300_K_per_cm3": 2.4e+21, "valence_top_at": "zone-boundary point k = (0.5, 0.5, −0.5)", "distance_to_the_next_valence_band_of_its_spin_eV": 0.13}, "ground_state": {"method": "r²SCAN+U+rVV10", "program": "dft", "energy_above_hull_meV_per_atom": 69, "magnetic_order": "antiferromagnetic", "kind_of_order_is_decided_in_this_method": false}, "notes_on_the_results": {"notes": ["The conduction band comes within 0.02 eV of its bottom at the zone-boundary point k = (0.5, 0.5, −0.5) too.", "Electrons, whose edge lies at the zone-boundary point k = (0.5, 0.5, −0.5): 150 mₑ along b, 370 along a and 650 normal to the ab plane, with a harmonic mean of 280. Within the layers the mass runs from 150 mₑ along b to 550 along [101], with a harmonic mean of 240. Their band comes within 0.02 eV of that edge at the zone-boundary point k = (0.5, 0.5, −0.5), where the gap counts as direct. Their density-of-states mass, with all bands and valleys, is 20.1 mₑ. At the edge's own wavevector, the next band of its spin lies 0.69 eV higher. Among the states within 0.1 eV of the edge, that vertical distance falls to about 0.18 eV.", "Holes, whose edge lies at the zone-boundary point k = (0.5, 0.5, −0.5): 370 mₑ at 5° from [10−1], 750 at 7° from [101] and 760 along b, with a harmonic mean of 560. Within the layers the mass runs from 740 mₑ along [101] to 760 along b, with a harmonic mean of 750. Their density-of-states mass, with all bands and valleys, is 21.0 mₑ. At the edge's own wavevector, the next band of its spin lies 0.16 eV lower. Among the states within 0.1 eV of the edge, that vertical distance falls to about 0.13 eV.", "The remaining notes are on the crystal's structure and ground state.", "The magnetic order is undecided, since the lowest states are too close to rank with confidence."], "on_the_method": {"known_error": "We have no test on magnets or on bands as narrow as its electrons' and holes', whose masses depend strongly on the functional and the U, and whose real carriers often hop as small polarons."}}, "run_times": {"this_property": ["r²SCAN+U+rVV10 single point with band energies, 5 runs (64 atoms, 75 k-points, spin-polarised): from 98 s (bands at 1 k-point) to 5.4 min (bands at 320 k-points) on 16 vCPUs (Intel Xeon), summing to 16 min.", "BoltzTraP2, band interpolation and Boltzmann transport (64 atoms, 12 bands, 143 irreducible k-points): 5 s on 4 vCPUs (AMD EPYC).", "Together these used 4.3 vCPU-hours."]}}